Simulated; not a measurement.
{"formula": "KFeRhCl6", "space_group": "P312", "property": "refractive index and optical absorption", "method": {"name": "r²SCAN+U+rVV10 by independent particles, moved to HSE06's gap, without excitons, local fields, phonons or spin–orbit coupling", "program": "dft", "known_error": "We have no test on magnets, and in our tests on 54 other crystals with direct gaps over 1.2 eV, it missed the refractive index measured below the gap by 3% on average."}, "notes": ["In a magnet one shift for all transitions is crude, and those within an ion's own shell, which colour many such crystals, are missing.", "The onsets share the error of HSE06's gap. In our tests on 44 magnetic insulators of 3d metals, HSE06 missed the measured gap, mostly an edge of absorption, by 0.7 eV on average, and was usually too wide.", "Coordinates of k are in the reciprocal axes of the conventional cell.", "The remaining notes are on the crystal's structure and ground state.", "In our tests on five chlorides and bromides, the gap in r²SCAN with a U was up to 1.5 eV too narrow.", "r²SCAN+U+rVV10 can choose the wrong magnetic order, or give one to a crystal that really has none."], "caution": "Some of these results are doubtful; see the notes after them.", "values": {"refractive_index_at_long_wavelengths": 1.9, "electronic_permittivity": 3.63, "refractive_index_at_589_nm": 1.99, "refractive_index_at_589_nm_by_polarisation": {"across c": 2.02, "along c": 1.93}, "birefringence_at_long_wavelengths": 0.066, "birefringence_at_589_nm": 0.101, "abbe_number": null, "onset_of_direct_absorption_at_1_per_μm_eV": 2.64, "onset_above_band_gap_eV": 0.03, "onset_of_direct_absorption_at_10_per_μm_eV": 3.12, "direct_absorption_at_589_nm_per_μm": 0, "efficiency_of_an_ideal_solar_cell_0.5_μm_thick_by_direct_absorption_percent": 8.4}, "structure": {"cell": {"a": 6.255, "c": 6.834}, "sites": [["K", "1a", 0, 0, 0], ["Fe", "1d", "1/3", "2/3", 0.5], ["Rh", "1f", "2/3", "1/3", 0.5], ["Cl", "6l", 0.3716, 0.0159, 0.698]], "relaxed_in": "r²SCAN+U+rVV10 (U = 2.5 eV on Fe)", "starting_structure": "a calculated one from the Alexandria database"}, "ground_state": {"method": "r²SCAN+U+rVV10", "program": "dft", "energy_above_hull_meV_per_atom": 32, "magnetic_order": "ferromagnetic", "kind_of_order_is_decided_in_this_method": false}, "notes_on_the_results": {"notes": ["Every transition is moved up by 0.71 eV, which makes the least direct gap 2.61 eV, as in HSE06. That is also its band gap.", "The transition across r²SCAN+U+rVV10's least direct gap, at a point near k = (0.49, −0.23, 0.36), is weak: its Kane energy 2|p|²/m is 0.03 eV, as a mean over polarisations. The first transition at that point whose mean Kane energy is 1 eV or more lies 2.38 eV higher.", "Some polarisation reaches 1 per μm at 2.61 eV, and at 3.02 eV all of them do, a spread of 0.41 eV. By axis, it is first reached at 2.63 eV across c and 3.02 eV along c. In between, the strongest absorption falls back to 0.29 per μm, at 2.94 eV.", "Up to 10 eV, the mean ε₂, smoothed by 0.1 eV, has 6 peaks, of which the lowest in energy and the most prominent are 1.2 at 3.2 eV, 2.8 at 4.4 eV, 5.1 at 5.0 eV and 4.3 at 6.2 eV.", "The mean index rises by 0.1069 from 656 to 486 nm, for an Abbe number of 9.3, which doesn't count, since the crystal absorbs at or near those wavelengths.", "Sunlight (AM1.5G) offers 5.0 mA/cm² above the band gap of 2.61 eV, of which a film 500 nm thick on a mirror, with no reflection at its front, absorbs 4.0. With only the radiative loss of a perfect absorber with that gap, a film's efficiency would be 8.4%.", "The order of its spins splits polarisations that the given structure makes alike, so the spread of the onsets is unsure, and the birefringence may owe something to that order.", "The remaining notes are on the crystal's structure and ground state.", "The magnetic order is undecided, since the lowest states are too close to rank with confidence."]}, "run_times": {"this_property": ["HSE06 single point with band energies (9 atoms, 36 k-points, bands at 5 k-points, spin-polarised): 61 s on 16 vCPUs (Intel Xeon).", "r²SCAN+U+rVV10 single point with independent-particle optics (9 atoms, 180 k-points, 97 bands, k·p interpolation between the k-points, spin-polarised): 88 s on 16 vCPUs (Intel Xeon).", "r²SCAN+U+rVV10 single point with independent-particle optics (9 atoms, 180 k-points, 1 k-point for the optics, 27 empty bands, spin-polarised): 74 s on 16 vCPUs (Intel Xeon).", "Together these used 59 vCPU-minutes."]}}